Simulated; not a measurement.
{"formula": "Sm(OH)2Cl", "space_group": "Pnma", "property": "effective masses", "method": {"name": "r²SCAN without spin–orbit coupling or phonons, as the bare bands' conductivity masses, averaged over each edge's carriers at 300 K", "program": "Our DFT code and BoltzTraP2 26.3.1", "known_error": "We have no test with 4f electrons in the core, and in our tests against HSE06 with spin–orbit coupling, r²SCAN's mean masses were 8% off for the electrons of 12 semiconductors and 13% off for the holes of nine, which were mostly too light."}, "notes": ["A carrier's mass is the harmonic mean over directions.", "The distance to the next band is the least at one k-point, among the states within 0.1 eV of the edge.", "Real 4f levels, which are left out, can lie within the gap, and then take the place of a band edge.", "The remaining notes are on the crystal's structure and ground state.", "Sm is calculated as trivalent, with its 4f electrons held in the core, so their moment and levels are left out. Its PAW file is pslibrary's, regenerated with an added f projector that was set by agreement with VASP.", "Sm's empty 4f level may really lie below the conduction band, and narrow the gap.", "The gap in r²SCAN is usually too narrow, unless a real 4f level lies inside it."], "structure": {"cell": {"a": 12.663, "b": 3.752, "c": 6.263}, "sites": [["Sm", "4c", 0.0609, 0.25, 0.2483], ["O", "4c", 0.0444, 0.25, 0.6332], ["O", "4c", 0.4184, 0.25, 0.5003], ["H", "4c", 0.1136, 0.25, 0.6988], ["H", "4c", 0.3475, 0.25, 0.4432], ["Cl", "4c", 0.2809, 0.25, 0.9092]], "relaxed_in": "r²SCAN", "starting_structure": "a measured one from the Crystallography Open Database"}, "values": {"electron_mass_mₑ": 1.1, "electron_masses_by_direction_mₑ": {"along b": 0.96, "along a": 1.0, "along c": 1.3}, "electron_density_of_states_mass_mₑ": 1.0, "effective_density_of_conduction_states_at_300_K_per_cm3": 2.6e+19, "conduction_bottom_at": "Γ", "distance_to_the_next_conduction_band_eV": 0.28, "hole_mass_mₑ": 1.9, "hole_masses_by_direction_mₑ": {"along c": 0.99, "along b": 3.2, "along a": 3.7}, "hole_density_of_states_mass_mₑ": 2.3, "effective_density_of_valence_states_at_300_K_per_cm3": 8.7e+19, "valence_top_at": "Γ", "distance_to_the_next_valence_band_eV": 0.0}, "ground_state": {"method": "r²SCAN", "program": "our DFT code", "energy_above_hull_meV_per_atom": 0, "magnetic_order_without_4f_moments": "none"}, "run_times": {"this_property": ["Our DFT code, r²SCAN single point with band energies, 6 runs (24 atoms, 30 k-points): from 7 s (bands at 45 k-points) to 24 s (bands at 320 k-points) on 16 vCPUs (AMD EPYC), summing to 97 s.", "BoltzTraP2, band interpolation and Boltzmann transport (24 atoms, 7 bands, 453 irreducible k-points): 18 s on 4 vCPUs (AMD EPYC).", "Together these used 27 vCPU-minutes."]}}